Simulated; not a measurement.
{"formula": "MgF2", "space_group": "P4_2/mnm", "property": "the optical frequencies, with the atoms that move in each", "method": {"name": "lattice dynamics at Γ, starting from the crystal as relaxed in BEEF-vdW", "program": "VASP 6.6.1", "run_in": "BEEF-vdW", "as_run": ["VASP calculated the vibrations at Γ from displacements in BEEF-vdW, for the relaxed crystal."], "in_general": "The harmonic frequencies at the zone centre of the primitive cell are calculated in the ground state's own method and magnetic order, for a metal or an insulator. They leave out the longitudinal shift, anharmonicity and the rest of the zone, so they can't show that a crystal is stable. Against 15 or more crystals' measurements, r²SCAN's and HSE06's highest frequency was typically 2 or 3% off, more if soft. Our DFT code gives the force constants, or VASP the forces on displaced atoms, from which our own scripts take them. The scripts impose the crystal's symmetry and the acoustic sum rule, and find the modes."}, "notes": ["VASP calculated the vibrations at Γ from displacements in BEEF-vdW, for the relaxed crystal."], "structure": {"cell": {"a": 4.736, "c": 3.114}, "sites": [["Mg", "2a", 0, 0, 0], ["F", "4f", 0.3036, 0.3036, 0]], "relaxed_in": "BEEF-vdW", "starting_structure": "a measured one from the Crystallography Open Database"}, "values": {"lowest_optical_vibration_at_Γ_in_cm⁻¹": 96, "highest_vibration_at_Γ_without_the_longitudinal_shift_in_cm⁻¹": 487}, "notes_on_the_results": {"notes": ["Optical vibrations at Γ in cm⁻¹, each with the element that has the largest share of its kinetic energy: 96 (100% F), 203 (59% Mg), 243 (×2, 69% F), 273 (×2, 100% F), 297 (100% F), 369 (61% Mg), 376 (100% F), 380 (×2, 85% Mg), 392 (59% F), 421 (×2, 55% F), 487 (100% F). In a polar crystal these are the transverse frequencies.", "Each element's frequency in cm⁻¹, if one of its atoms moved in every primitive cell, all in step, with the other atoms held, as a root mean square over sites and directions: Mg 320 and F 303. That leaves out the forces between an atom and its own copies, the nearest 3.1 Å away, so an atom that moved alone could be far faster. The root mean square of all the frequencies at Γ, with the three acoustic ones as zero, is 309 cm⁻¹."]}, "run_times": {"this_calculation": ["VASP, BEEF-vdW forces in one displaced cell for Γ phonons, 8 runs (6 atoms, 128 k-points): 26 to 38 s each on 16 vCPUs (AMD EPYC), summing to 4.1 min."]}}